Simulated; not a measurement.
{"material": "amorphous Sr₀.₇Ta₀.₃O₁.₄₅ on 4H-SiC", "family": "amorphous insulators on GaN and silicon carbide", "design": {"channel": "4H-SiC", "host": "Sr", "guest": "Ta", "share": 0.3, "nitrogen": 0}, "what": "one periodic stack of amorphous Sr₀.₇Ta₀.₃O₁.₄₅ and 4H-SiC(0001), with two interfaces", "formula": "Sr28Ta12C120H24O70Si120", "method": "Quenched from the melt with the learned potential PET-MAD, and partly relaxed in r²SCAN with the channel's inner planes held. The barriers use this stack's line-up, HSE06 edges for the channel, and dielectric-dependent PBE0 edges for the vibrating glass. The channel is two mirrored halves, whose backs are capped with hydrogen and face each other across a gap.", "check_against_measurements": {"summary": "Barriers for holes were compared with 18 photoemission values from three groups, mostly of simple oxides on GaN. A change of insulator within one group's values was 0.63 eV off, against 1.03 eV for predicting no change, but among the metal oxides alone it was hardly better than predicting no change. Barriers for electrons failed the same check (1.6 eV off, no better than no change), and oxynitrides, the interface's own dipole and the other properties are unchecked.", "properties": {"barrier for holes": {"bar": "missed, with an error in a change of 0.63 eV, where 0.5 was allowed and predicting no change gives 1.03", "least_change_taken_as_resolved": "0.65 eV"}}, "failed": {"barrier for electrons": "an error in a change of 1.63 eV, against a bar of 0.50 and 1.60 for predicting no change"}}, "known_limit": "Against 12 measured cases on GaN and SiC, ten of this method's conduction edges were within about 0.8 eV, as often high as low. MgO's was about 3 eV too low, and that of an oxide of Al and Ti 1.5 eV too high. So a change in the barrier for electrons between insulators was no better than predicting none.", "caveats": ["By our own rule, a cell is partly crystallised if its cations' strongest Bragg peak is over half a perfect crystal's. Glassy ones have 0.15 to 0.4 of it, and some lie between.", "The hybrid's gaps of these glasses can miss those of real films by about 2 eV either way. Silica's is 9.9 eV against a measured 8.9 (Afanas'ev and Stesmans, 2000), and MgO's barriers on GaN are 2.3 eV for holes and 0.1 for electrons, against a measured 1.2 and 2.8 (Supardan and colleagues, 2019)."], "quench_ps": 13.8, "partly_crystallised": false, "strongest_bragg_peak_of_the_cations": 0.364, "barriers_ev": {"electrons": -0.508, "holes": 2.866}, "r2scan_gap_at_one_k_point_ev": 1.217, "largest_force_left_ev_angstrom": 0.391, "structure_from_learned_potential": {"lattice_angstrom": [[9.228, 5.328, 0.0], [-9.228, 5.328, 0.0], [0.0, 0.0, 50.297]], "sites_fractional": [["Si", 0.9992, 0.5002, 0.5458], ["Si", 0.1687, 0.8392, 0.5461], ["Si", 0.9938, 0.9958, 0.5454], ["Si", 0.1652, 0.3302, 0.5436], ["Si", 0.3321, 0.6634, 0.5455], ["Si", 0.3403, 0.1708, 0.545], ["Si", 0.5016, 0.5015, 0.5445], ["Si", 0.664, 0.833, 0.5446], ["Si", 0.4992, 0.0024, 0.5446], ["Si", 0.6708, 0.3389, 0.545], ["Si", 0.8377, 0.6673, 0.5436], ["Si", 0.8267, 0.1647, 0.5448], ["C", 0.1672, 0.6678, 0.5336], ["C", 0.3349, 0.0023, 0.5321], ["C", 0.1661, 0.1641, 0.5331], ["C", 0.3325, 0.4983, 0.5321], ["C", 0.4975, 0.8321, 0.5328], ["C", 0.5039, 0.3379, 0.5321], ["C", 0.6678, 0.6686, 0.5328], ["C", 0.8294, 0.9995, 0.5323], ["C", 0.665, 0.1688, 0.532], ["C", 0.8362, 0.5008, 0.5314], ["C", 0.0015, 0.8352, 0.5319], ["C", 0.998, 0.3314, 0.5332], ["Si", 0.1666, 0.6671, 0.4955], ["Si", 0.3335, 0.0003, 0.4949], ["Si", 0.1665, 0.1658, 0.4951], ["Si", 0.3331, 0.4996, 0.4946], ["Si", 0.4992, 0.833, 0.495], ["Si", 0.5008, 0.3341, 0.4948], ["Si", 0.6669, 0.6671, 0.4949], ["Si", 0.8324, 0.9997, 0.4948], ["Si", 0.6661, 0.1671, 0.4948], ["Si", 0.8341, 0.5001, 0.4946], ["Si", 0.0007, 0.8338, 0.4949], ["Si", 0.9993, 0.333, 0.495], ["C", 0.1667, 0.5, 0.4824], ["C", 0.3333, 0.8333, 0.4824], ["C", 0.1667, 1.0, 0.4824], ["C", 0.3333, 0.3333, 0.4824], ["C", 0.5, 0.6667, 0.4824], ["C", 0.5, 0.1667, 0.4824], ["C", 0.6667, 0.5, 0.4824], ["C", 0.8333, 0.8333, 0.4824], ["C", 0.6667, 1.0, 0.4824], ["C", 0.8333, 0.3333, 0.4824], ["C", 0.0, 0.6667, 0.4824], ["C", 0.0, 0.1667, 0.4824], ["Si", 0.1667, 0.5, 0.4447], ["Si", 0.3333, 0.8333, 0.4447], ["Si", 0.1667, 1.0, 0.4447], ["Si", 0.3333, 0.3333, 0.4447], ["Si", 0.5, 0.6667, 0.4447], ["Si", 0.5, 0.1667, 0.4447], ["Si", 0.6667, 0.5, 0.4447], ["Si", 0.8333, 0.8333, 0.4447], ["Si", 0.6667, 1.0, 0.4447], ["Si", 0.8333, 0.3333, 0.4447], ["Si", 0.0, 0.6667, 0.4447], ["Si", 0.0, 0.1667, 0.4447], ["C", 0.1667, 0.6667, 0.4322], ["C", 0.3333, 0.0, 0.4322], ["C", 0.1667, 0.1667, 0.4322], ["C", 0.3333, 0.5, 0.4322], ["C", 0.5, 0.8333, 0.4322], ["C", 0.5, 0.3333, 0.4322], ["C", 0.6667, 0.6667, 0.4322], ["C", 0.8333, 0.0, 0.4322], ["C", 0.6667, 0.1667, 0.4322], ["C", 0.8333, 0.5, 0.4322], ["C", 0.0, 0.8333, 0.4322], ["C", 0.0, 0.3333, 0.4322], ["Si", 0.1667, 0.6667, 0.3947], ["Si", 0.3333, 0.0, 0.3947], ["Si", 0.1667, 0.1667, 0.3947], ["Si", 0.3333, 0.5, 0.3947], ["Si", 0.5, 0.8333, 0.3947], ["Si", 0.5, 0.3333, 0.3947], ["Si", 0.6667, 0.6667, 0.3947], ["Si", 0.8333, 0.0, 0.3947], ["Si", 0.6667, 0.1667, 0.3947], ["Si", 0.8333, 0.5, 0.3947], ["Si", 0.0, 0.8333, 0.3947], ["Si", 0.0, 0.3333, 0.3947], ["C", 1.0, 0.5, 0.3823], ["C", 0.1667, 0.8333, 0.3823], ["C", 0.0, 0.0, 0.3823], ["C", 0.1667, 0.3333, 0.3823], ["C", 0.3333, 0.6667, 0.3823], ["C", 0.3333, 0.1667, 0.3823], ["C", 0.5, 0.5, 0.3823], ["C", 0.6667, 0.8333, 0.3823], ["C", 0.5, 1.0, 0.3823], ["C", 0.6667, 0.3333, 0.3823], ["C", 0.8333, 0.6667, 0.3823], ["C", 0.8333, 0.1667, 0.3823], ["Si", 1.0, 0.5, 0.3446], ["Si", 0.1667, 0.8333, 0.3446], ["Si", 0.0, 0.0, 0.3446], ["Si", 0.1667, 0.3333, 0.3446], ["Si", 0.3333, 0.6667, 0.3446], ["Si", 0.3333, 0.1667, 0.3446], ["Si", 0.5, 0.5, 0.3446], ["Si", 0.6667, 0.8333, 0.3446], ["Si", 0.5, 1.0, 0.3446], ["Si", 0.6667, 0.3333, 0.3446], ["Si", 0.8333, 0.6667, 0.3446], ["Si", 0.8333, 0.1667, 0.3446], ["C", 0.1667, 0.6667, 0.3321], ["C", 0.3333, 0.0, 0.3321], ["C", 0.1667, 0.1667, 0.3321], ["C", 0.3333, 0.5, 0.3321], ["C", 0.5, 0.8333, 0.3321], ["C", 0.5, 0.3333, 0.3321], ["C", 0.6667, 0.6667, 0.3321], ["C", 0.8333, 0.0, 0.3321], ["C", 0.6667, 0.1667, 0.3321], ["C", 0.8333, 0.5, 0.3321], ["C", 0.0, 0.8333, 0.3321], ["C", 0.0, 0.3333, 0.3321], ["H", 0.1667, 0.6667, 0.3108], ["H", 0.3333, 0.0, 0.3108], ["H", 0.1667, 0.1667, 0.3108], ["H", 0.3333, 0.5, 0.3108], ["H", 0.5, 0.8333, 0.3108], ["H", 0.5, 0.3333, 0.3108], ["H", 0.6667, 0.6667, 0.3108], ["H", 0.8333, 0.0, 0.3108], ["H", 0.6667, 0.1667, 0.3108], ["H", 0.8333, 0.5, 0.3108], ["H", 0.0, 0.8333, 0.3108], ["H", 0.0, 0.3333, 0.3108], ["Si", 0.9972, 0.4969, 0.9986], ["Si", 0.1637, 0.8387, 0.9965], ["Si", 0.002, 0.0116, 0.9983], ["Si", 0.167, 0.3368, 0.9987], ["Si", 0.3427, 0.6752, 0.9979], ["Si", 0.3325, 0.1758, 0.9973], ["Si", 0.5023, 0.5007, 0.0089], ["Si", 0.6729, 0.8319, 0.9988], ["Si", 0.4962, 0.0053, 0.9978], ["Si", 0.6694, 0.3332, 0.0012], ["Si", 0.8348, 0.6623, 0.0003], ["Si", 0.8257, 0.1609, 0.999], ["C", 0.1684, 0.6686, 0.0099], ["C", 0.3299, 0.0046, 0.0108], ["C", 0.1692, 0.1731, 0.0122], ["C", 0.3357, 0.5043, 0.0123], ["C", 0.5054, 0.8392, 0.0112], ["C", 0.5017, 0.3334, 0.0132], ["C", 0.67, 0.6666, 0.0134], ["C", 0.8327, 0.9997, 0.0126], ["C", 0.6634, 0.1657, 0.0128], ["C", 0.8355, 0.4992, 0.0134], ["C", 0.9979, 0.8365, 0.0111], ["C", 0.9977, 0.3317, 0.0115], ["Si", 0.1671, 0.6677, 0.0486], ["Si", 0.3319, 0.0005, 0.0487], ["Si", 0.1665, 0.167, 0.0494], ["Si", 0.3324, 0.5008, 0.0506], ["Si", 0.5011, 0.8355, 0.0491], ["Si", 0.4998, 0.3317, 0.051], ["Si", 0.6685, 0.6681, 0.0511], ["Si", 0.8332, 0.0003, 0.0496], ["Si", 0.6661, 0.1658, 0.0499], ["Si", 0.8347, 0.4999, 0.0503], ["Si", 0.0004, 0.8345, 0.049], ["Si", 0.9991, 0.3324, 0.0493], ["C", 0.1667, 0.5, 0.0625], ["C", 0.3333, 0.8333, 0.0625], ["C", 0.1667, 1.0, 0.0625], ["C", 0.3333, 0.3333, 0.0625], ["C", 0.5, 0.6667, 0.0625], ["C", 0.5, 0.1667, 0.0625], ["C", 0.6667, 0.5, 0.0625], ["C", 0.8333, 0.8333, 0.0625], ["C", 0.6667, 1.0, 0.0625], ["C", 0.8333, 0.3333, 0.0625], ["C", 0.0, 0.6667, 0.0625], ["C", 0.0, 0.1667, 0.0625], ["Si", 0.1667, 0.5, 0.1001], ["Si", 0.3333, 0.8333, 0.1001], ["Si", 0.1667, 1.0, 0.1001], ["Si", 0.3333, 0.3333, 0.1001], ["Si", 0.5, 0.6667, 0.1001], ["Si", 0.5, 0.1667, 0.1001], ["Si", 0.6667, 0.5, 0.1001], ["Si", 0.8333, 0.8333, 0.1001], ["Si", 0.6667, 1.0, 0.1001], ["Si", 0.8333, 0.3333, 0.1001], ["Si", 0.0, 0.6667, 0.1001], ["Si", 0.0, 0.1667, 0.1001], ["C", 0.1667, 0.6667, 0.1127], ["C", 0.3333, 0.0, 0.1127], ["C", 0.1667, 0.1667, 0.1127], ["C", 0.3333, 0.5, 0.1127], ["C", 0.5, 0.8333, 0.1127], ["C", 0.5, 0.3333, 0.1127], ["C", 0.6667, 0.6667, 0.1127], ["C", 0.8333, 0.0, 0.1127], ["C", 0.6667, 0.1667, 0.1127], ["C", 0.8333, 0.5, 0.1127], ["C", 0.0, 0.8333, 0.1127], ["C", 0.0, 0.3333, 0.1127], ["Si", 0.1667, 0.6667, 0.1502], ["Si", 0.3333, 0.0, 0.1502], ["Si", 0.1667, 0.1667, 0.1502], ["Si", 0.3333, 0.5, 0.1502], ["Si", 0.5, 0.8333, 0.1502], ["Si", 0.5, 0.3333, 0.1502], ["Si", 0.6667, 0.6667, 0.1502], ["Si", 0.8333, 0.0, 0.1502], ["Si", 0.6667, 0.1667, 0.1502], ["Si", 0.8333, 0.5, 0.1502], ["Si", 0.0, 0.8333, 0.1502], ["Si", 0.0, 0.3333, 0.1502], ["C", 1.0, 0.5, 0.1626], ["C", 0.1667, 0.8333, 0.1626], ["C", 0.0, 0.0, 0.1626], ["C", 0.1667, 0.3333, 0.1626], ["C", 0.3333, 0.6667, 0.1626], ["C", 0.3333, 0.1667, 0.1626], ["C", 0.5, 0.5, 0.1626], ["C", 0.6667, 0.8333, 0.1626], ["C", 0.5, 1.0, 0.1626], ["C", 0.6667, 0.3333, 0.1626], ["C", 0.8333, 0.6667, 0.1626], ["C", 0.8333, 0.1667, 0.1626], ["Si", 1.0, 0.5, 0.2002], ["Si", 0.1667, 0.8333, 0.2002], ["Si", 0.0, 0.0, 0.2002], ["Si", 0.1667, 0.3333, 0.2002], ["Si", 0.3333, 0.6667, 0.2002], ["Si", 0.3333, 0.1667, 0.2002], ["Si", 0.5, 0.5, 0.2002], ["Si", 0.6667, 0.8333, 0.2002], ["Si", 0.5, 1.0, 0.2002], ["Si", 0.6667, 0.3333, 0.2002], ["Si", 0.8333, 0.6667, 0.2002], ["Si", 0.8333, 0.1667, 0.2002], ["C", 0.1667, 0.6667, 0.2128], ["C", 0.3333, 0.0, 0.2128], ["C", 0.1667, 0.1667, 0.2128], ["C", 0.3333, 0.5, 0.2128], ["C", 0.5, 0.8333, 0.2128], ["C", 0.5, 0.3333, 0.2128], ["C", 0.6667, 0.6667, 0.2128], ["C", 0.8333, 0.0, 0.2128], ["C", 0.6667, 0.1667, 0.2128], ["C", 0.8333, 0.5, 0.2128], ["C", 0.0, 0.8333, 0.2128], ["C", 0.0, 0.3333, 0.2128], ["H", 0.1667, 0.6667, 0.2341], ["H", 0.3333, 0.0, 0.2341], ["H", 0.1667, 0.1667, 0.2341], ["H", 0.3333, 0.5, 0.2341], ["H", 0.5, 0.8333, 0.2341], ["H", 0.5, 0.3333, 0.2341], ["H", 0.6667, 0.6667, 0.2341], ["H", 0.8333, 0.0, 0.2341], ["H", 0.6667, 0.1667, 0.2341], ["H", 0.8333, 0.5, 0.2341], ["H", 0.0, 0.8333, 0.2341], ["H", 0.0, 0.3333, 0.2341], ["Ta", 0.9337, 0.1049, 0.6872], ["Sr", 0.9743, 0.28, 0.6136], ["O", 0.2107, 0.0751, 0.8162], ["O", 0.9754, 0.4854, 0.9656], ["O", 0.7911, 0.0345, 0.8491], ["O", 0.6541, 0.8351, 0.5785], ["Sr", 0.5223, 0.927, 0.679], ["O", 0.2679, 0.5358, 0.9094], ["O", 0.8703, 0.458, 0.8505], ["O", 0.8054, 0.1441, 0.9673], ["Sr", 0.1965, 0.7113, 0.7259], ["O", 0.8428, 0.6603, 0.5755], ["O", 0.4928, 0.5082, 0.5774], ["Sr", 0.3759, 0.602, 0.8007], ["O", 0.9589, 0.7185, 0.813], ["Ta", 0.8052, 0.4757, 0.9419], ["O", 0.9892, 0.4917, 0.5782], ["O", 0.9992, 0.6723, 0.6215], ["O", 0.433, 0.4616, 0.7046], ["Sr", 0.9854, 0.5475, 0.6625], ["Ta", 0.7693, 0.3597, 0.7114], ["O", 0.8221, 0.7977, 0.7348], ["Ta", 0.985, 0.5621, 0.8217], ["Sr", 0.9454, 0.9568, 0.8198], ["Sr", 0.6779, 0.8976, 0.7492], ["O", 0.7788, 0.766, 0.8684], ["O", 0.5492, 0.2755, 0.8799], ["Sr", 0.2651, 0.3735, 0.6664], ["O", 0.8143, 0.021, 0.6214], ["O", 0.1502, 0.8385, 0.9644], ["O", 0.2469, 0.5253, 0.6271], ["O", 0.9383, 0.628, 0.9185], ["O", 0.1791, 0.8584, 0.5778], ["Ta", 0.1782, 0.9194, 0.6743], ["O", 0.1, 0.0881, 0.6822], ["O", 0.3768, 0.3743, 0.8092], ["O", 0.7618, 0.9802, 0.7947], ["O", 0.6854, 0.806, 0.9674], ["Sr", 0.4311, 0.238, 0.7268], ["O", 0.5466, 0.6308, 0.7618], ["O", 0.569, 0.0899, 0.8305], ["O", 0.8207, 0.3649, 0.6259], ["O", 0.3519, 0.2183, 0.9661], ["O", 0.0871, 0.7844, 0.757], ["Sr", 0.5277, 0.2667, 0.6153], ["Sr", 0.7413, 0.5341, 0.8834], ["O", 0.2438, 0.5531, 0.7532], ["Sr", 0.3376, 0.6713, 0.8718], ["O", 0.9792, 0.7866, 0.6749], ["Sr", 0.0171, 0.3268, 0.7587], ["Sr", 0.7348, 0.2225, 0.8728], ["O", 0.8511, 0.0067, 0.907], ["O", 0.2699, 0.9911, 0.7072], ["O", 0.0078, 0.0395, 0.9668], ["Ta", 0.2598, 0.2159, 0.7867], ["Sr", 0.4415, 0.2225, 0.8399], ["O", 0.6703, 0.3356, 0.9691], ["Sr", 0.0658, 0.9788, 0.7381], ["Sr", 0.4075, 0.498, 0.9439], ["O", 0.234, 0.7753, 0.672], ["Sr", 0.8328, 0.6291, 0.7662], ["O", 0.6863, 0.3558, 0.577], ["Sr", 0.8165, 0.7933, 0.6111], ["Sr", 0.9919, 0.2457, 0.9375], ["O", 0.556, 0.8662, 0.8922], ["Sr", 0.9356, 0.8426, 0.9405], ["Ta", 0.3267, 0.468, 0.599], ["O", 0.4687, 0.8656, 0.7895], ["O", 0.5341, 0.7738, 0.8366], ["Ta", 0.8448, 0.5173, 0.6031], ["O", 0.9712, 0.4506, 0.7158], ["O", 0.3336, 0.6433, 0.5781], ["O", 0.749, 0.4581, 0.6834], ["O", 0.3608, 0.1854, 0.5767], ["O", 0.7911, 0.3218, 0.9195], ["O", 0.3341, 0.3327, 0.6226], ["Sr", 0.4928, 0.1941, 0.9341], ["O", 0.8052, 0.1521, 0.5774], ["O", 0.6956, 0.5329, 0.6202], ["Ta", 0.606, 0.947, 0.8169], ["O", 0.5115, 0.0024, 0.5772], ["O", 0.9329, 0.4545, 0.7909], ["O", 0.3651, 0.6787, 0.9659], ["O", 0.1817, 0.3636, 0.9671], ["Ta", 0.4035, 0.5499, 0.7366], ["Sr", 0.6226, 0.939, 0.9415], ["O", 0.9949, 0.2744, 0.6668], ["O", 0.7603, 0.9362, 0.6793], ["O", 0.3067, 0.3428, 0.7528], ["O", 0.8244, 0.6361, 0.9683], ["O", 0.6869, 0.4075, 0.739], ["O", 0.4548, 0.7303, 0.7171], ["O", 0.2792, 0.0249, 0.644], ["O", 0.6508, 0.1606, 0.7049], ["O", 0.4891, 0.0143, 0.9657], ["O", 0.5241, 0.9324, 0.6283], ["Sr", 0.2457, 0.8857, 0.7938], ["O", 0.1695, 0.3341, 0.5777], ["Ta", 0.7358, 0.9064, 0.8783], ["Sr", 0.7335, 0.6854, 0.6943], ["Sr", 0.2636, 0.7689, 0.6126], ["O", 0.1848, 0.6358, 0.8272], ["O", 0.6376, 0.474, 0.9274], ["O", 0.3266, 0.11, 0.7671], ["Ta", 0.6563, 0.9853, 0.6002], ["Sr", 0.1723, 0.0529, 0.604], ["Sr", 0.175, 0.6611, 0.9388], ["O", 0.0618, 0.1433, 0.7803], ["O", 0.9278, 0.1338, 0.7233], ["O", 0.9743, 0.9854, 0.5772]]}, "structure_after_r2scan": {"lattice_angstrom": [[9.228, 5.328, 0.0], [-9.228, 5.328, 0.0], [0.0, 0.0, 50.297]], "sites_fractional": [["Si", 0.9998, 0.5003, 0.5458], ["Si", 0.1679, 0.8364, 0.5456], ["Si", 0.9944, 0.9957, 0.546], ["Si", 0.1637, 0.3284, 0.5434], ["Si", 0.3321, 0.6613, 0.545], ["Si", 0.3391, 0.1685, 0.545], ["Si", 0.5001, 0.4986, 0.5448], ["Si", 0.6639, 0.8309, 0.5442], ["Si", 0.498, 0.0011, 0.5444], ["Si", 0.671, 0.3382, 0.5451], ["Si", 0.837, 0.6662, 0.544], ["Si", 0.8257, 0.1628, 0.5449], ["C", 0.1674, 0.6662, 0.5334], ["C", 0.3338, 0.0006, 0.532], ["C", 0.1655, 0.163, 0.5332], ["C", 0.332, 0.496, 0.5321], ["C", 0.4977, 0.8312, 0.5329], ["C", 0.5033, 0.336, 0.5323], ["C", 0.6668, 0.666, 0.5331], ["C", 0.8299, 0.9984, 0.5326], ["C", 0.6646, 0.168, 0.5323], ["C", 0.8362, 0.5005, 0.5317], ["C", 0.0003, 0.8341, 0.5323], ["C", 0.9968, 0.3304, 0.5335], ["Si", 0.1666, 0.6667, 0.4953], ["Si", 0.3334, 0.0001, 0.4948], ["Si", 0.1663, 0.1654, 0.4951], ["Si", 0.333, 0.4991, 0.4946], ["Si", 0.4992, 0.8329, 0.4949], ["Si", 0.5008, 0.3339, 0.4949], ["Si", 0.6667, 0.6665, 0.4949], ["Si", 0.8326, 0.9995, 0.4949], ["Si", 0.666, 0.1671, 0.4948], ["Si", 0.8341, 0.5, 0.4946], ["Si", 0.0004, 0.8336, 0.495], ["Si", 0.999, 0.3326, 0.4951], ["C", 0.1667, 0.5, 0.4824], ["C", 0.3333, 0.8333, 0.4824], ["C", 0.1667, 1.0, 0.4824], ["C", 0.3333, 0.3333, 0.4824], ["C", 0.5, 0.6667, 0.4824], ["C", 0.5, 0.1667, 0.4824], ["C", 0.6667, 0.5, 0.4824], ["C", 0.8333, 0.8333, 0.4824], ["C", 0.6667, 1.0, 0.4824], ["C", 0.8333, 0.3333, 0.4824], ["C", 0.0, 0.6667, 0.4824], ["C", 0.0, 0.1667, 0.4824], ["Si", 0.1667, 0.5, 0.4447], ["Si", 0.3333, 0.8333, 0.4447], ["Si", 0.1667, 1.0, 0.4447], ["Si", 0.3333, 0.3333, 0.4447], ["Si", 0.5, 0.6667, 0.4447], ["Si", 0.5, 0.1667, 0.4447], ["Si", 0.6667, 0.5, 0.4447], ["Si", 0.8333, 0.8333, 0.4447], ["Si", 0.6667, 1.0, 0.4447], ["Si", 0.8333, 0.3333, 0.4447], ["Si", 0.0, 0.6667, 0.4447], ["Si", 0.0, 0.1667, 0.4447], ["C", 0.1667, 0.6667, 0.4322], ["C", 0.3333, 0.0, 0.4322], ["C", 0.1667, 0.1667, 0.4322], ["C", 0.3333, 0.5, 0.4322], ["C", 0.5, 0.8333, 0.4322], ["C", 0.5, 0.3333, 0.4322], ["C", 0.6667, 0.6667, 0.4322], ["C", 0.8333, 0.0, 0.4322], ["C", 0.6667, 0.1667, 0.4322], ["C", 0.8333, 0.5, 0.4322], ["C", 0.0, 0.8333, 0.4322], ["C", 0.0, 0.3333, 0.4322], ["Si", 0.1667, 0.6667, 0.3947], ["Si", 0.3333, 0.0, 0.3947], ["Si", 0.1667, 0.1667, 0.3947], ["Si", 0.3333, 0.5, 0.3947], ["Si", 0.5, 0.8333, 0.3947], ["Si", 0.5, 0.3333, 0.3947], ["Si", 0.6667, 0.6667, 0.3947], ["Si", 0.8333, 0.0, 0.3947], ["Si", 0.6667, 0.1667, 0.3947], ["Si", 0.8333, 0.5, 0.3947], ["Si", 0.0, 0.8333, 0.3947], ["Si", 0.0, 0.3333, 0.3947], ["C", 1.0, 0.5, 0.3823], ["C", 0.1667, 0.8333, 0.3823], ["C", 0.0, 0.0, 0.3823], ["C", 0.1667, 0.3333, 0.3823], ["C", 0.3333, 0.6667, 0.3823], ["C", 0.3333, 0.1667, 0.3823], ["C", 0.5, 0.5, 0.3823], ["C", 0.6667, 0.8333, 0.3823], ["C", 0.5, 1.0, 0.3823], ["C", 0.6667, 0.3333, 0.3823], ["C", 0.8333, 0.6667, 0.3823], ["C", 0.8333, 0.1667, 0.3823], ["Si", 1.0, 0.5, 0.3446], ["Si", 0.1667, 0.8333, 0.3446], ["Si", 0.0, 0.0, 0.3446], ["Si", 0.1667, 0.3333, 0.3446], ["Si", 0.3333, 0.6667, 0.3446], ["Si", 0.3333, 0.1667, 0.3446], ["Si", 0.5, 0.5, 0.3446], ["Si", 0.6667, 0.8333, 0.3446], ["Si", 0.5, 1.0, 0.3446], ["Si", 0.6667, 0.3333, 0.3446], ["Si", 0.8333, 0.6667, 0.3446], ["Si", 0.8333, 0.1667, 0.3446], ["C", 0.1667, 0.6667, 0.3321], ["C", 0.3333, 0.0, 0.3321], ["C", 0.1667, 0.1667, 0.3321], ["C", 0.3333, 0.5, 0.3321], ["C", 0.5, 0.8333, 0.3321], ["C", 0.5, 0.3333, 0.3321], ["C", 0.6667, 0.6667, 0.3321], ["C", 0.8333, 0.0, 0.3321], ["C", 0.6667, 0.1667, 0.3321], ["C", 0.8333, 0.5, 0.3321], ["C", 0.0, 0.8333, 0.3321], ["C", 0.0, 0.3333, 0.3321], ["H", 0.1667, 0.6667, 0.3108], ["H", 0.3333, 0.0, 0.3108], ["H", 0.1667, 0.1667, 0.3108], ["H", 0.3333, 0.5, 0.3108], ["H", 0.5, 0.8333, 0.3108], ["H", 0.5, 0.3333, 0.3108], ["H", 0.6667, 0.6667, 0.3108], ["H", 0.8333, 0.0, 0.3108], ["H", 0.6667, 0.1667, 0.3108], ["H", 0.8333, 0.5, 0.3108], ["H", 0.0, 0.8333, 0.3108], ["H", 0.0, 0.3333, 0.3108], ["Si", 0.996, 0.4951, 0.9993], ["Si", 0.1635, 0.8364, 0.9968], ["Si", 0.0017, 0.0104, 0.9986], ["Si", 0.1652, 0.3348, 0.9997], ["Si", 0.3428, 0.6728, 0.9981], ["Si", 0.3319, 0.1745, 0.9979], ["Si", 0.5017, 0.4995, 0.0089], ["Si", 0.6732, 0.831, 0.9996], ["Si", 0.4958, 0.0031, 0.9983], ["Si", 0.6683, 0.3318, 0.0018], ["Si", 0.8333, 0.6607, 0.0007], ["Si", 0.8248, 0.1593, 0.9992], ["C", 0.1683, 0.6669, 0.0097], ["C", 0.3294, 0.0028, 0.0108], ["C", 0.1684, 0.1713, 0.0125], ["C", 0.3348, 0.5027, 0.0125], ["C", 0.5049, 0.8375, 0.0112], ["C", 0.501, 0.3324, 0.0134], ["C", 0.6691, 0.6651, 0.0136], ["C", 0.833, 0.9993, 0.0128], ["C", 0.6628, 0.1644, 0.0129], ["C", 0.8346, 0.4981, 0.0136], ["C", 0.9977, 0.8353, 0.0109], ["C", 0.9961, 0.3301, 0.0118], ["Si", 0.1671, 0.6673, 0.0486], ["Si", 0.3318, 0.0002, 0.0488], ["Si", 0.1663, 0.1665, 0.0496], ["Si", 0.3327, 0.5005, 0.0507], ["Si", 0.5011, 0.8353, 0.0492], ["Si", 0.4998, 0.3318, 0.0511], ["Si", 0.668, 0.6674, 0.0513], ["Si", 0.8332, 0.0002, 0.0497], ["Si", 0.6661, 0.1656, 0.0499], ["Si", 0.8345, 0.4996, 0.0504], ["Si", 0.0001, 0.8341, 0.049], ["Si", 0.9985, 0.3318, 0.0494], ["C", 0.1667, 0.5, 0.0625], ["C", 0.3333, 0.8333, 0.0625], ["C", 0.1667, 1.0, 0.0625], ["C", 0.3333, 0.3333, 0.0625], ["C", 0.5, 0.6667, 0.0625], ["C", 0.5, 0.1667, 0.0625], ["C", 0.6667, 0.5, 0.0625], ["C", 0.8333, 0.8333, 0.0625], ["C", 0.6667, 1.0, 0.0625], ["C", 0.8333, 0.3333, 0.0625], ["C", 0.0, 0.6667, 0.0625], ["C", 0.0, 0.1667, 0.0625], ["Si", 0.1667, 0.5, 0.1001], ["Si", 0.3333, 0.8333, 0.1001], ["Si", 0.1667, 1.0, 0.1001], ["Si", 0.3333, 0.3333, 0.1001], ["Si", 0.5, 0.6667, 0.1001], ["Si", 0.5, 0.1667, 0.1001], ["Si", 0.6667, 0.5, 0.1001], ["Si", 0.8333, 0.8333, 0.1001], ["Si", 0.6667, 1.0, 0.1001], ["Si", 0.8333, 0.3333, 0.1001], ["Si", 0.0, 0.6667, 0.1001], ["Si", 0.0, 0.1667, 0.1001], ["C", 0.1667, 0.6667, 0.1127], ["C", 0.3333, 0.0, 0.1127], ["C", 0.1667, 0.1667, 0.1127], ["C", 0.3333, 0.5, 0.1127], ["C", 0.5, 0.8333, 0.1127], ["C", 0.5, 0.3333, 0.1127], ["C", 0.6667, 0.6667, 0.1127], ["C", 0.8333, 0.0, 0.1127], ["C", 0.6667, 0.1667, 0.1127], ["C", 0.8333, 0.5, 0.1127], ["C", 0.0, 0.8333, 0.1127], ["C", 0.0, 0.3333, 0.1127], ["Si", 0.1667, 0.6667, 0.1502], ["Si", 0.3333, 0.0, 0.1502], ["Si", 0.1667, 0.1667, 0.1502], ["Si", 0.3333, 0.5, 0.1502], ["Si", 0.5, 0.8333, 0.1502], ["Si", 0.5, 0.3333, 0.1502], ["Si", 0.6667, 0.6667, 0.1502], ["Si", 0.8333, 0.0, 0.1502], ["Si", 0.6667, 0.1667, 0.1502], ["Si", 0.8333, 0.5, 0.1502], ["Si", 0.0, 0.8333, 0.1502], ["Si", 0.0, 0.3333, 0.1502], ["C", 1.0, 0.5, 0.1626], ["C", 0.1667, 0.8333, 0.1626], ["C", 0.0, 0.0, 0.1626], ["C", 0.1667, 0.3333, 0.1626], ["C", 0.3333, 0.6667, 0.1626], ["C", 0.3333, 0.1667, 0.1626], ["C", 0.5, 0.5, 0.1626], ["C", 0.6667, 0.8333, 0.1626], ["C", 0.5, 1.0, 0.1626], ["C", 0.6667, 0.3333, 0.1626], ["C", 0.8333, 0.6667, 0.1626], ["C", 0.8333, 0.1667, 0.1626], ["Si", 1.0, 0.5, 0.2002], ["Si", 0.1667, 0.8333, 0.2002], ["Si", 0.0, 0.0, 0.2002], ["Si", 0.1667, 0.3333, 0.2002], ["Si", 0.3333, 0.6667, 0.2002], ["Si", 0.3333, 0.1667, 0.2002], ["Si", 0.5, 0.5, 0.2002], ["Si", 0.6667, 0.8333, 0.2002], ["Si", 0.5, 1.0, 0.2002], ["Si", 0.6667, 0.3333, 0.2002], ["Si", 0.8333, 0.6667, 0.2002], ["Si", 0.8333, 0.1667, 0.2002], ["C", 0.1667, 0.6667, 0.2128], ["C", 0.3333, 0.0, 0.2128], ["C", 0.1667, 0.1667, 0.2128], ["C", 0.3333, 0.5, 0.2128], ["C", 0.5, 0.8333, 0.2128], ["C", 0.5, 0.3333, 0.2128], ["C", 0.6667, 0.6667, 0.2128], ["C", 0.8333, 0.0, 0.2128], ["C", 0.6667, 0.1667, 0.2128], ["C", 0.8333, 0.5, 0.2128], ["C", 0.0, 0.8333, 0.2128], ["C", 0.0, 0.3333, 0.2128], ["H", 0.1667, 0.6667, 0.2341], ["H", 0.3333, 0.0, 0.2341], ["H", 0.1667, 0.1667, 0.2341], ["H", 0.3333, 0.5, 0.2341], ["H", 0.5, 0.8333, 0.2341], ["H", 0.5, 0.3333, 0.2341], ["H", 0.6667, 0.6667, 0.2341], ["H", 0.8333, 0.0, 0.2341], ["H", 0.6667, 0.1667, 0.2341], ["H", 0.8333, 0.5, 0.2341], ["H", 0.0, 0.8333, 0.2341], ["H", 0.0, 0.3333, 0.2341], ["Ta", 0.8948, 0.0598, 0.6892], ["Sr", 0.9706, 0.2634, 0.6135], ["O", 0.179, 0.0166, 0.8182], ["O", 0.9718, 0.4825, 0.9662], ["O", 0.7328, 0.9868, 0.8488], ["O", 0.6536, 0.8288, 0.5785], ["Sr", 0.5182, 0.8781, 0.674], ["O", 0.2234, 0.4801, 0.9114], ["O", 0.863, 0.4198, 0.8515], ["O", 0.8034, 0.1401, 0.9674], ["Sr", 0.1951, 0.6776, 0.7257], ["O", 0.8417, 0.6598, 0.5763], ["O", 0.4903, 0.4998, 0.5782], ["Sr", 0.3486, 0.5418, 0.8004], ["O", 0.9348, 0.6633, 0.812], ["Ta", 0.8037, 0.4736, 0.9427], ["O", 0.9939, 0.4981, 0.5785], ["O", 0.9998, 0.6737, 0.6228], ["O", 0.405, 0.3971, 0.7064], ["Sr", 0.9963, 0.5337, 0.6618], ["Ta", 0.7782, 0.3064, 0.7071], ["O", 0.8001, 0.7316, 0.7355], ["Ta", 0.9696, 0.5142, 0.8216], ["Sr", 0.9129, 0.8929, 0.8211], ["Sr", 0.6591, 0.8356, 0.7502], ["O", 0.7895, 0.7557, 0.8683], ["O", 0.5462, 0.2399, 0.8805], ["Sr", 0.2406, 0.2872, 0.6674], ["O", 0.799, 0.0116, 0.6228], ["O", 0.1493, 0.8329, 0.9645], ["O", 0.235, 0.5138, 0.6266], ["O", 0.9369, 0.6239, 0.9189], ["O", 0.1766, 0.85, 0.5774], ["Ta", 0.1722, 0.9009, 0.6772], ["O", 0.0608, 0.0357, 0.6878], ["O", 0.3403, 0.3148, 0.8124], ["O", 0.7341, 0.9255, 0.7958], ["O", 0.6895, 0.8059, 0.9682], ["Sr", 0.4229, 0.2004, 0.7313], ["O", 0.5199, 0.5669, 0.7624], ["O", 0.4958, 0.0055, 0.8268], ["O", 0.8306, 0.3666, 0.6258], ["O", 0.3511, 0.2175, 0.9666], ["O", 0.0791, 0.74, 0.7572], ["Sr", 0.5265, 0.2765, 0.6132], ["Sr", 0.7385, 0.5102, 0.8836], ["O", 0.2218, 0.5036, 0.753], ["Sr", 0.3044, 0.6015, 0.8728], ["O", 0.9816, 0.7473, 0.6805], ["Sr", 0.9995, 0.2718, 0.7593], ["Sr", 0.7409, 0.1989, 0.8771], ["O", 0.8163, 0.0019, 0.9032], ["O", 0.2634, 0.9653, 0.7101], ["O", 0.0086, 0.0373, 0.967], ["Ta", 0.2308, 0.1579, 0.7891], ["Sr", 0.4138, 0.1657, 0.8423], ["O", 0.6689, 0.334, 0.9694], ["Sr", 0.0406, 0.9286, 0.738], ["Sr", 0.3984, 0.4829, 0.9447], ["O", 0.2441, 0.7715, 0.6707], ["Sr", 0.8331, 0.5646, 0.7632], ["O", 0.6899, 0.3578, 0.5774], ["Sr", 0.8149, 0.7924, 0.6114], ["Sr", 0.9941, 0.2475, 0.9379], ["O", 0.5257, 0.7794, 0.895], ["Sr", 0.9397, 0.8383, 0.9418], ["Ta", 0.3203, 0.4612, 0.5987], ["O", 0.4435, 0.7982, 0.7872], ["O", 0.5048, 0.7144, 0.8365], ["Ta", 0.8493, 0.5186, 0.6032], ["O", 0.9757, 0.4221, 0.714], ["O", 0.3334, 0.6366, 0.5778], ["O", 0.7439, 0.4148, 0.6832], ["O", 0.3578, 0.1793, 0.5768], ["O", 0.7918, 0.3203, 0.92], ["O", 0.3228, 0.3202, 0.6219], ["Sr", 0.4927, 0.188, 0.9357], ["O", 0.8014, 0.146, 0.5778], ["O", 0.6997, 0.5331, 0.6217], ["Ta", 0.5702, 0.8857, 0.8164], ["O", 0.5068, 0.9993, 0.5773], ["O", 0.9191, 0.3989, 0.7917], ["O", 0.3665, 0.6742, 0.966], ["O", 0.1777, 0.3613, 0.9681], ["Ta", 0.3795, 0.4968, 0.7367], ["Sr", 0.6186, 0.9279, 0.9422], ["O", 0.9883, 0.2331, 0.6683], ["O", 0.7474, 0.8757, 0.678], ["O", 0.2771, 0.2893, 0.7556], ["O", 0.8217, 0.6322, 0.9686], ["O", 0.686, 0.3136, 0.7377], ["O", 0.4405, 0.6783, 0.7178], ["O", 0.2581, 0.0413, 0.65], ["O", 0.7064, 0.1124, 0.6953], ["O", 0.4877, 0.0082, 0.966], ["O", 0.5096, 0.9045, 0.6263], ["Sr", 0.236, 0.8399, 0.7953], ["O", 0.1644, 0.3296, 0.5777], ["Ta", 0.7054, 0.8649, 0.8779], ["Sr", 0.7268, 0.6404, 0.6924], ["Sr", 0.2538, 0.7479, 0.6104], ["O", 0.1685, 0.5908, 0.8277], ["O", 0.6346, 0.4678, 0.9271], ["O", 0.3138, 0.0651, 0.7703], ["Ta", 0.6494, 0.9761, 0.5991], ["Sr", 0.174, 0.0345, 0.604], ["Sr", 0.1726, 0.6518, 0.9398], ["O", 0.0336, 0.0826, 0.7816], ["O", 0.8956, 0.0724, 0.7264], ["O", 0.9781, 0.9887, 0.5781]]}, "definitions": "The barrier for holes is the channel's valence edge less the insulator's, and that for electrons is the insulator's conduction edge less the channel's. By our own rule, the glass's valence edge passes over one filled level for every 20 anions, which in oxides usually puts it 0.2 to 0.7 eV under the highest, and with nitrogen can put it further. Its conduction edge passes over up to as many empty levels that are spread over fewer than ten atoms.", "run_times": ["r²SCAN and HSE06 on the channel's crystal (8 atoms): 8 s on 16 vCPUs (Intel Xeon).", "melt, quench and vibrations of the glass with PET-MAD, 6 runs (98 atoms): 1,728 to 2,597 s each on 4 vCPUs (AMD EPYC).", "r²SCAN relaxation of the glass in the DFT code, 6 runs (98 atoms): 330 to 1,029 s each on 16 vCPUs (AMD EPYC, Intel Xeon).", "levels of the glass in the DFT code, once with HSE06 and twice with dielectric-dependent PBE0, 6 runs (98 atoms): 235 to 674 s each on 16 vCPUs (AMD EPYC, Intel Xeon).", "melt and quench of the insulator on the channel with PET-MAD, 10 runs (278 atoms): 995 to 1,863 s each on 16 vCPUs (AMD EPYC).", "r²SCAN relaxation of the stack in the DFT code, 10 runs (374 atoms): 281 to 1,014 s each on 16 vCPUs (AMD EPYC, Intel Xeon)."]}